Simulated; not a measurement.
{"formula": "ZrV4W", "space_group": "F-43m", "property": "relaxed structure and formation energy", "method": {"name": "r²SCAN", "program": "dft", "known_error": "On alloys and other crystals with few anions or none in our tests, it missed measured formation enthalpies by 0.05 eV per atom and volumes by 1.5% on average. Its competing phases and elements may have used any of our builds. Put on one zero, their energies agreed within 0.13 meV per atom in nine of ten, but about one magnetic run in fifty ended in another state."}, "notes": ["A learned potential took the relaxation's first steps, and DFT finished it. No distortion of lower symmetry was looked for, except any that an order of spins or orbitals brings, so the crystal may be unstable against one.", "The values with spin–orbit coupling rest on a further run, with no atom moved and the spins started along c. All the others leave it out.", "The hull is built from a list of measured and predicted phases of these elements, in the same method. Most of those were relaxed by a learned potential and then loosely by DFT, which in a few left the potential's cell as it was.", "In our tests the cohesive energies of 22 transition metals missed by 0.4 eV per atom on average, and a compound carries its elements' errors in proportion.", "The states at the Fermi level are averaged over about 0.1 eV.", "The formation energy is relative to ω-Zr (lower in r²SCAN than its usual form), bcc V and bcc W.", "Our list of phases has no other structure of this formula, so none was compared."], "caution": "Some of these results are doubtful; see the notes after them.", "values": {"formation_energy_eV_per_atom": 0.017, "energy_above_hull_meV_per_atom": 60, "cohesive_energy_eV_per_atom": 5.37, "band_gap_eV": 0.0, "states_at_fermi_level_per_eV_per_atom": 1.55, "unenhanced_sommerfeld_coefficient_mJ_per_K2_per_mol_of_atoms": 3.66, "density_g_per_cm3": 8.73, "volume_Å3_per_atom": 15.18, "magnetic_order": "ferromagnetic", "kind_of_order_is_decided_in_this_method": false, "net_moment_μB_per_formula_unit": 0.46, "formation_energy_with_spin_orbit_eV_per_atom": 0.022, "band_gap_with_spin_orbit_eV": 0.0, "dimensions_of_bonding": 3, "is_polar": false, "nearest_neighbours_Å": {"V–V": 2.52, "V–W": 2.96, "Zr–V": 2.96}, "neighbours": {"Zr": "12 V at 2.96 Å and 4 W at 3.09 Å", "V": "6 V (3 at 2.52 and 3 at 2.53 Å), 3 Zr at 2.96 Å and 3 W at 2.96 Å [icosahedron]", "W": "12 V at 2.96 Å and 4 Zr at 3.09 Å"}, "lowest_mixture_of_other_formulas": [{"formula": "V13W", "space_group": "P2/m", "share_of_atoms": 0.675, "formation_energy_eV_per_atom": -0.022, "structure_is_from": "our own calculations"}, {"formula": "Zr2VW3", "space_group": "R-3m", "share_of_atoms": 0.237, "formation_energy_eV_per_atom": -0.116, "structure_is_from": "our own calculations"}, {"formula": "Zr", "share_of_atoms": 0.088}], "energy_above_that_mixture_meV_per_atom": 60}, "structure": {"cell": {"a": 7.142}, "sites": [["Zr", "4a", 0, 0, 0], ["V", "16e", 0.6252, 0.6252, 0.6252], ["W", "4c", 0.25, 0.25, 0.25]], "relaxed_in": "r²SCAN", "before_relaxation": {"source": "a calculated one from the Alexandria database", "space_group": "F-43m", "cell": {"a": 7.175}, "sites": [["Zr", "4a", 0, 0, 0], ["V", "16e", 0.6251, 0.6251, 0.6251], ["W", "4c", 0.25, 0.25, 0.25]]}}, "notes_on_the_results": {"notes": ["Its moments are too faint for the states to be ranked, so the kind of order isn't decided.", "DFT often gives a metal weak moments that the real one lacks, so this one's may not be real.", "Its states at the Fermi level have no value with spin–orbit coupling, since the ground state and the further runs with it and without it don't all have the same net moment, which may or may not be the coupling's doing."]}, "run_times": {"relaxation_and_ground_state": ["The learned potential PET-OMat, first guess at the structure, which DFT may not use (6 atoms): 7 s on 4 vCPUs (AMD EPYC).", "r²SCAN single point, 12 runs: from 4 s (6 atoms, 7×7×7 k-mesh, light settings) to 82 s (12 atoms, 216 k-points, spin-polarised, light settings) on 4 vCPUs (AMD EPYC), summing to 5.2 min.", "r²SCAN relaxation (6 atoms, 432 k-points, spin-polarised, 4 steps): 15 s on 4 vCPUs (AMD EPYC).", "r²SCAN single point with band energies (6 atoms, 1,024 k-points, bands at 96 k-points, spin-polarised): 22 s on 4 vCPUs (AMD EPYC).", "r²SCAN single point with density of states (6 atoms, 6×6×6 k-mesh, 12×12×12 k-mesh for the density of states, spin-polarised): 16 s on 4 vCPUs (AMD EPYC).", "r²SCAN+SOC single point with density of states (6 atoms, 6×6×6 k-mesh, 12×12×12 k-mesh for the density of states): 18 s on 16 vCPUs (AMD EPYC).", "Together these used 30 vCPU-minutes."]}}